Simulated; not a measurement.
{"material": "amorphous Ti₄₀Ta₃₅Y₂₅ oxide", "family": "amorphous high-κ oxides", "design": {"base": "Ta", "second": "Ti", "second_percent": 40, "third": "Y", "third_percent": 25, "fourth": null, "fourth_percent": 0, "nitrogen": 0}, "nominal_atomic_percent": {"O": 67.21, "Ta": 11.48, "Ti": 13.11, "Y": 8.2}, "method": "One cell of this glass, which learned potentials quenched from the melt and DFT then relaxed. One cell's values scatter about the glass's. Springs kept the hot anions from pairing. So fast a quench leaves more disorder than a real glass has, and the composition may really crystallise or unmix. VASP then calculated the cells in r²SCAN+rVV10 at one k-point, without spin. A cell counts as relaxed if no force is over 0.15 eV/Å. A learned potential proposes how the ions follow a strain or a field, and directions in which it slides are pinned. That can leave one cell's modulus a fifth too high. The moduli are Voigt's averages, an upper bound. Neighbours are counted within 1.32 times the cation's usual distance to its three nearest anions, and their means are over the cations. The mean bond length averages each kind of bond's median. The formation energy is from the elements' crystals and molecules, whose runs had their own cutoff and k-meshes, with no correction. The electrons' responses are plain r²SCAN's. The spectrum is of independent electrons on a finer mesh, with the empty bands raised by HSE06's shift. Tauc's line is fitted where α is 30,000 to 200,000 per cm, and no gap is given where it ends well below the cells' lowest transitions. The index is at 633 nm, from ε∞ in a finite field, with that spectrum's dispersion.", "check_against_measurements": {"summary": "Against measurements on dense films and bulk glasses of oxides and oxynitrides, this method's mean error, and its root-mean-square error in a change, were: density 1% low and 5% (45 cases); Young's modulus 18% low and 21% (29 cases); index 1% high and 3% (34 cases); dielectric constant κ 3% low and 37% (76 cases); Tauc gap 13% low and 23% (31 cases, and 1 with no value). Over amorphous materials of all sorts, they were 1% high and 2% for 50 bond lengths, and 1% high and 13% for 53 coordination numbers. No formation energy or thermal conductivity was compared.", "properties": {"density": {"bar": "met", "least_change_taken_as_resolved": "12%"}, "Young's modulus": {"bar": "missed, with an error in a change of 21% (23% among films), against a bar of 11% and 64% for predicting no change", "least_change_taken_as_resolved": "26%"}, "refractive index": {"bar": "missed, with an error in a change of 4.1% among films, against a bar of 3.5% and 19% for predicting no change", "least_change_taken_as_resolved": "7%"}, "dielectric constant κ": {"bar": "missed, with an error in a change of 37% (45% among films), against a bar of 15% and 90% for predicting no change", "least_change_taken_as_resolved": "57%"}, "Tauc gap": {"bar": "missed, with an error in a change of 23%, against a bar of 9% and 39% for predicting no change", "least_change_taken_as_resolved": "26%"}, "mean bond length": {"bar": "missed, with an error in a change of 2.7% among films, against a bar of 2% and 22% for predicting no change", "least_change_taken_as_resolved": "4%"}, "mean coordination number": {"bar": "missed, with an error in a change of 13% (15% among films), against a bar of 10% and 69% for predicting no change", "least_change_taken_as_resolved": "17%"}}}, "atoms_in_the_cell": {"O": 67, "Ta": 11, "Ti": 13, "Y": 9}, "density_g_per_cm3": 5.948, "youngs_modulus_gpa": 118.686, "mean_coordination": 6.212, "mean_bond_length_angstrom": 2.091, "formation_energy_ev_per_atom": -3.38, "bulk_modulus_gpa": 103.904, "shear_modulus_gpa": 45.313, "failures": [], "structure_from_the_learned_potential": {"cubic_cell_side_angstrom": 10.78, "positions_angstrom": {"O": [[10.763, 9.936, 5.252], [3.933, 10.106, 8.405], [6.523, 9.935, 1.687], [8.942, 1.463, 7.498], [10.507, 5.72, 7.635], [5.066, 8.068, 3.564], [2.842, 5.791, 3.554], [8.865, 7.419, 3.709], [10.107, 10.615, 10.722], [7.934, 4.781, 6.989], [3.141, 6.653, 8.473], [5.385, 5.155, 7.785], [5.702, 5.097, 4.716], [6.501, 1.414, 6.411], [5.453, 8.382, 10.15], [3.8, 10.503, 4.4], [8.273, 8.718, 9.627], [1.559, 0.328, 3.154], [9.945, 4.278, 1.174], [1.963, 8.354, 3.772], [10.311, 4.318, 5.301], [4.553, 0.96, 2.338], [5.672, 3.282, 1.417], [1.701, 4.957, 1.014], [5.294, 2.561, 4.207], [3.846, 3.751, 10.475], [7.505, 2.059, 2.783], [2.089, 1.238, 8.442], [8.576, 6.053, 9.822], [6.834, 6.966, 8.349], [8.151, 1.474, 10.067], [9.164, 3.864, 9.055], [7.699, 7.269, 1.371], [2.474, 4.19, 8.157], [0.201, 2.701, 7.267], [2.544, 9.636, 6.438], [0.81, 8.38, 8.032], [2.2, 9.375, 9.928], [0.894, 3.395, 3.271], [5.651, 8.534, 6.898], [0.804, 3.619, 10.077], [6.488, 3.116, 8.549], [2.396, 3.723, 5.405], [10.17, 1.884, 1.772], [0.099, 10.729, 7.916], [3.608, 6.259, 0.277], [8.038, 4.843, 2.8], [2.895, 2.833, 1.949], [9.009, 1.13, 4.902], [4.558, 0.714, 10.535], [3.928, 1.96, 6.543], [0.898, 8.987, 1.265], [4.134, 6.702, 5.896], [1.411, 1.281, 5.645], [5.324, 5.509, 2.419], [7.526, 3.354, 4.848], [1.415, 6.393, 5.887], [10.246, 6.839, 0.826], [6.547, 10.506, 8.393], [8.406, 9.21, 6.595], [3.806, 9.316, 1.432], [0.928, 6.273, 9.669], [6.264, 5.54, 10.411], [1.403, 1.357, 0.511], [0.179, 5.968, 3.202], [6.542, 10.469, 4.296], [9.551, 10.267, 2.557]], "Ta": [[7.132, 7.404, 10.429], [10.454, 0.757, 6.252], [7.333, 1.431, 8.396], [4.059, 9.697, 10.306], [0.992, 3.114, 1.333], [2.481, 5.076, 9.938], [1.225, 5.079, 4.562], [6.372, 3.958, 3.233], [5.058, 9.836, 2.821], [0.409, 10.749, 1.646], [2.245, 2.625, 7.143]], "Ti": [[4.828, 6.841, 7.543], [4.936, 5.013, 0.689], [1.894, 9.809, 4.621], [4.498, 6.422, 4.136], [4.28, 2.095, 0.974], [7.337, 4.94, 8.672], [9.141, 6.375, 2.366], [2.012, 10.058, 8.122], [10.146, 5.126, 10.387], [7.104, 1.453, 4.614], [9.735, 4.261, 7.136], [7.262, 8.823, 7.822], [1.342, 6.739, 7.687]], "Y": [[5.689, 3.554, 6.339], [3.057, 1.926, 3.986], [10.504, 1.691, 9.415], [9.427, 3.183, 3.495], [10.565, 8.531, 10.103], [8.132, 0.565, 1.247], [8.701, 9.377, 4.403], [4.797, 10.512, 6.421], [1.715, 7.044, 1.941]]}}, "structure_relaxed_by_dft": {"cubic_cell_side_angstrom": 10.778, "positions_angstrom": {"O": [[10.763, 9.947, 5.236], [3.926, 10.072, 8.394], [6.525, 9.939, 1.69], [8.944, 1.466, 7.504], [10.494, 5.74, 7.624], [5.078, 8.061, 3.565], [2.849, 5.789, 3.551], [8.882, 7.428, 3.718], [10.11, 10.619, 10.717], [7.94, 4.797, 6.992], [3.135, 6.639, 8.469], [5.39, 5.167, 7.783], [5.701, 5.089, 4.716], [6.512, 1.417, 6.422], [5.448, 8.371, 10.14], [3.8, 10.501, 4.397], [8.283, 8.702, 9.635], [1.557, 0.323, 3.158], [9.934, 4.266, 1.19], [1.976, 8.353, 3.764], [10.321, 4.332, 5.303], [4.519, 0.953, 2.326], [5.663, 3.273, 1.41], [1.682, 4.958, 1.007], [5.299, 2.559, 4.204], [3.829, 3.746, 10.462], [7.507, 2.083, 2.781], [2.09, 1.236, 8.443], [8.551, 6.025, 9.836], [6.843, 6.97, 8.355], [8.157, 1.479, 10.062], [9.191, 3.863, 9.043], [7.689, 7.24, 1.384], [2.436, 4.193, 8.143], [0.197, 2.687, 7.239], [2.549, 9.621, 6.426], [0.826, 8.376, 8.031], [2.18, 9.401, 9.933], [0.905, 3.392, 3.281], [5.66, 8.535, 6.905], [0.812, 3.607, 10.081], [6.487, 3.122, 8.551], [2.414, 3.721, 5.404], [10.184, 1.879, 1.771], [0.1, 10.724, 7.913], [3.595, 6.259, 0.277], [8.04, 4.85, 2.828], [2.902, 2.856, 1.95], [9.008, 1.142, 4.91], [4.568, 0.714, 10.522], [3.941, 1.945, 6.543], [0.885, 8.974, 1.268], [4.143, 6.71, 5.902], [1.43, 1.276, 5.651], [5.313, 5.498, 2.414], [7.527, 3.35, 4.862], [1.428, 6.385, 5.881], [10.243, 6.822, 0.814], [6.535, 10.5, 8.413], [8.395, 9.254, 6.602], [3.799, 9.296, 1.429], [0.917, 6.268, 9.66], [6.233, 5.545, 10.395], [1.422, 1.35, 0.519], [0.187, 5.966, 3.193], [6.523, 10.477, 4.301], [9.541, 10.274, 2.56]], "Ta": [[7.125, 7.397, 10.437], [10.447, 0.768, 6.258], [7.323, 1.432, 8.39], [4.055, 9.693, 10.3], [1.0, 3.107, 1.335], [2.465, 5.069, 9.923], [1.24, 5.069, 4.546], [6.372, 3.956, 3.226], [5.048, 9.837, 2.823], [0.41, 10.745, 1.65], [2.249, 2.61, 7.128]], "Ti": [[4.834, 6.856, 7.556], [4.915, 5.012, 0.686], [1.895, 9.804, 4.628], [4.501, 6.419, 4.142], [4.269, 2.097, 0.958], [7.333, 4.946, 8.675], [9.145, 6.376, 2.376], [2.01, 10.053, 8.118], [10.141, 5.12, 10.402], [7.099, 1.466, 4.616], [9.733, 4.272, 7.129], [7.264, 8.825, 7.834], [1.344, 6.731, 7.67]], "Y": [[5.673, 3.556, 6.343], [3.055, 1.921, 3.979], [10.487, 1.695, 9.403], [9.432, 3.188, 3.508], [10.58, 8.531, 10.095], [8.128, 0.575, 1.241], [8.699, 9.388, 4.411], [4.804, 10.515, 6.413], [1.725, 7.046, 1.932]]}}, "run_times": ["melt and quench on the learned potential PET-MAD-S 1.6 (with VASP's single points, to correct its pressure), 6 runs (100 to 104 atoms): 6,214 to 6,959 s each on 4 vCPUs (AMD EPYC).", "r²SCAN+rVV10 relaxation in VASP, 6 runs (100 to 104 atoms): 341 to 679 s each on 16 vCPUs (AMD EPYC, Intel Xeon).", "r²SCAN response to a field in VASP, 4 runs (100 to 104 atoms): 1,177 to 3,114 s each on 16 vCPUs (AMD EPYC, Intel Xeon).", "r²SCAN+rVV10 force constants in VASP, 4 runs (100 to 104 atoms): 576 to 1,281 s each on 16 vCPUs (AMD EPYC, Intel Xeon).", "r²SCAN+rVV10 elastic constants in VASP, 6 runs (100 to 104 atoms): 1,162 to 1,955 s each on 16 vCPUs (AMD EPYC, Intel Xeon).", "HSE06 levels in VASP, 4 runs (100 to 104 atoms): 200 to 442 s each on 16 vCPUs (AMD EPYC, Intel Xeon).", "r²SCAN optical spectrum in VASP, 4 runs (100 to 104 atoms): 668 to 1,300 s each on 16 vCPUs (AMD EPYC, Intel Xeon).", "r²SCAN response to a field in VASP (again, by damped steps, as the Born charges had missed their sum rule) (101 atoms): 3,032 s on 16 vCPUs (AMD EPYC)."]}